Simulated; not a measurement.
{"formula": "Hf4SbAs2P", "space_group": "P-6m2", "property": "electric field gradients and quadrupole couplings", "method": {"name": "r²SCAN", "program": "dft", "known_error": "In our tests on 74 crystals, 83 quadrupole couplings of various elements lay typically 10% from the measured ones, and within 25% four times in five, though small ones can be far off."}, "notes": ["The gradients are for atoms at rest. Vzz is the tensor's principal value of largest size. A coupling is the size of eQVzz/h, for the isotope's tabulated quadrupole moment Q (Stone, IAEA, INDC(NDS)-0833, 2021). A site's number counts its element's sites in the structure's order.", "Spin–orbit coupling is left out, which can move the gradients at and beside Hf and Sb. In our tests it moved some heavy elements' by next to nothing, and Bi's in Bi₂Se₃ by over half."], "caution": "Some of these results are doubtful; see the notes after them.", "structure": {"cell": {"a": 3.804, "c": 12.941}, "sites": [["Hf", "2g", 0, 0, 0.3764], ["Hf", "2h", "1/3", "2/3", 0.148], ["Sb", "1a", 0, 0, 0], ["As", "2i", "2/3", "1/3", 0.2608], ["P", "1d", "1/3", "2/3", 0.5]], "relaxed_in": "r²SCAN", "starting_structure": "a calculated one from the Open Quantum Materials Database"}, "values": {"sites": {"Hf1": {"Vzz_1e21_V_per_m2": -9.74, "asymmetry": 0.0, "isotope": "177Hf", "quadrupole_coupling_size_MHz": 794, "highest_NQR_line_MHz": 170}, "Hf2": {"Vzz_1e21_V_per_m2": -3.99, "asymmetry": 0.0, "isotope": "177Hf", "quadrupole_coupling_size_MHz": 325, "highest_NQR_line_MHz": 69.6}, "Sb": {"Vzz_1e21_V_per_m2": -0.79, "asymmetry": 0.0, "isotope": "121Sb", "quadrupole_coupling_size_MHz": 10.4, "highest_NQR_line_MHz": 3.11}, "As": {"Vzz_1e21_V_per_m2": 2.34, "asymmetry": 0.0, "Vzz_axis": "along c", "isotope": "75As", "quadrupole_coupling_size_MHz": 17.6, "highest_NQR_line_MHz": 8.81}, "P": {"Vzz_1e21_V_per_m2": -1.0, "asymmetry": 0.0}}}, "ground_state": {"method": "r²SCAN", "program": "dft", "energy_above_hull_meV_per_atom": 74, "magnetic_order": "none"}, "notes_on_the_results": {"notes": ["By Löwdin's projections, As's p orbital along the axis of Vzz holds 1.28 electrons, and the two across it 1.29 each on average. These counts move charge from anions to cations, so they compare only between sites with like neighbours, and to about 0.03 electron. In our tests an imbalance of under 0.2 electron followed the gradient poorly.", "At Hf1, Hf2, Sb and P, a coarser mesh of k-points may change the gradient by up to a quarter, or by 0.04 × 10²¹ V/m² where it is small."]}, "run_times": {"this_property": ["r²SCAN single point with electric field gradients (8 atoms, 3,388 k-points): 17 s on 16 vCPUs (AMD EPYC).", "r²SCAN single point with electric field gradients (8 atoms, 1,445 k-points): 51 s on 4 vCPUs (Intel Xeon).", "r²SCAN single point (8 atoms, 676 k-points): 51 s on 4 vCPUs (Intel Xeon).", "Together these used 11 vCPU-minutes."]}}